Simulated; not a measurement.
{"formula": "PdRhF6", "space_group": "P2_1/c", "property": "band gap", "method": {"name": "HSE06, without phonons or spin–orbit coupling", "program": "dft", "known_error": "In our one test on a magnet of a 4d or 5d metal HSE06's gap was about 2 eV wider than the measured one, and in 44 magnetic insulators of 3d metals it missed by 0.7 eV on average."}, "notes": ["Coordinates of k are in the reciprocal axes of the conventional cell.", "The remaining notes are on the crystal's structure and ground state.", "r²SCAN can choose the wrong magnetic order, or give one to a crystal that really has none."], "structure": {"cell": {"a": 4.931, "b": 5.336, "c": 9.026, "beta": 122.28}, "sites": [["Pd", "2a", 0, 0, 0], ["Rh", "2d", 0.5, 0, 0.5], ["F", "4e", 0.0988, 0.1765, 0.4271], ["F", "4e", 0.2634, 0.6838, 0.4243], ["F", "4e", 0.4136, 0.0509, 0.2642]], "relaxed_in": "r²SCAN", "starting_structure": "a calculated one from the Alexandria database"}, "values": {"band_gap_eV": 1.68, "gap_type": "indirect, but nearly direct", "valence_top_at": "zone-boundary point k = (0.5, 0.5, −0.5)", "conduction_bottom_at": "Γ", "least_direct_gap_eV": 1.69, "least_direct_gap_at": "Γ", "sizes_of_the_largest_moments_within_atomic_spheres_μB": {"Pd": 0.65}}, "ground_state": {"method": "r²SCAN", "program": "dft", "energy_above_hull_meV_per_atom": 25, "band_gap_eV": 0.33, "magnetic_order": "antiferromagnetic"}, "notes_on_the_results": {"notes": ["The remaining notes are on the crystal's structure and ground state.", "Another structure of this formula, one built by analogy with a form of NiRhF₆, in space group R-3, lies 10 meV per atom below the crystal."]}, "run_times": {"this_property": ["HSE06 single point with band energies (16 atoms, 36 k-points, bands at 7 k-points, spin-polarised): 48 s on 16 vCPUs (AMD EPYC)."]}}